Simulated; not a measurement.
{"film": "CuAl2", "face": "θ-CuAl₂(001)", "precursor": "[CuI]3", "co_reactants": ["Al(CH3)3"], "about": "A calculated cycle of thermal atomic layer deposition (ALD), in growth on one face of the film itself, so it says nothing of nucleation on another material. Its values are calculated, and use a measurement only where they say so. The precursor and the process may never have been tried, and volatility wasn't calculated. * marks an adsorbed species, (g) a gas and (s) a solid. Formulas show which atoms are joined, and no multiple bonds.", "caveat": "In rev-vdW-DF2's tests of this slab with Cl, CO and an adatom, a finer k-mesh than the energies' moved an energy of adsorption by up to 0.07 eV (5.8%), a wider cell (where the site was the same) by 0.02 eV (1.8%), and more held layers by 0.10 eV (8.0%), where the percentages are of those energies' mean size. The film is taken to be this form of the crystal, though it may grow in another, or be amorphous.", "series": ["Thermal ALD on θ-CuAl₂(001) with Al(CH3)3, in which the metal's precursor changes", "Thermal ALD on θ-CuAl₂(001) from [CuI]3, in which the co-reactant changes", "Thermal ALD from [CuI]3 and Al(CH3)3, in which the film or its face changes"], "conditions": "[CuI]3 at 10 Pa for 2 s, then Al(CH3)3 at 100 Pa for 10 s, each followed by 5 s in vacuum. Single CuI units are in equilibrium with larger molecules, which are taken to land as such units with no barrier. Single Al(CH3)3 units are in equilibrium with larger molecules, which are taken to land as such units with no barrier.", "method": {"slab": "The slab was cut from the crystal at rev-vdW-DF2's lattice (a = 6.044, c = 4.870 Å), and is 7.1 Å thick, with its lowest 55% of atoms held and Al outermost. In rev-vdW-DF2 it had the lowest surface energy of 29 endings of 9 low-index faces that aren't polar, each in its smallest cell, at chemical potentials midway between those of the film's equilibria with its two neighbouring solids.", "dft": "Plane-wave PAW DFT in our DFT code. Each adsorbed fragment and each step was calculated alone on a slab about 11 to 14 Å wide. Learned potentials proposed poses and paths, and rev-vdW-DF2 gave the structures and the adsorbates' harmonic vibrations. r²SCAN+rVV10, optB88-vdW and RPBE are single points on those. optB88-vdW is close kin to rev-vdW-DF2, so their agreement shows little. RPBE has no dispersion, and can leave a molecule unbound on those structures, which acts as a false barrier to its landing, so its kinetics means little for bulky precursors.", "network": "The steps were listed by rule: the loss of each ligand, the scissions of small fragments, chosen transfers of H and of ligands, and the ways to volatile products. A step outside that list may be faster. A metal complex or silane that any of our cycles doses is taken only in the pose in which it lands, even where a step makes it on the face. Some have a form that is lower by 0.2 to about 2 eV, so such a step can be far too slow. No step here joins C* to C2*, which can matter. The co-reactant by itself runs on all this cycle's steps, which depend on the precursor's ligands, so its own deposit, and whether growth counts as self-limited, can differ greatly between cycles on one face.", "rates": "Harmonic transition-state theory, on the adsorbates' own modes less a saddle's lowest, with those under 50 cm⁻¹ raised to that, and ideal gases with their full entropy. There's no tunnelling, and equivalent paths count once. Diffusion and a molecule's landing in its adsorbed state are assumed to have no barrier. An atom joins or leaves a solid, with no barrier, as a bare adatom. On a flat face a lone one usually lies well above the solid, so the last ligand may leave more easily at a real step or island. A metal atom can also do so with one of the face's O, as at a kink, and in a further run with one halogen. Either can give etching, which may or may not be real. Where DFT's layers of a compound film's own elements, or of Al or Zn, gather into islands, atoms also pass straight between those and the solids, which can speed etching as well as growth, though a step's values are a lone adatom's. Other atoms first have to leave theirs.", "simulation": "Our own mean-field rate equations, with 15 sites a nm² and nothing fitted to measurements, ran from the clean face for up to 100 cycles. Residues can go on building up for thousands, so even a growth that isn't marked as still changing may later fall, or stop. By-products never return, one with a metal, Si or B but no C or H leaves no faster than its vapour pressure in that functional allows (where it isn't also a reactant, and the calculated solids and 100 Pa of O2 can make it up; RPBE's is often many powers of ten above the others', and can give false etching), and the face keeps its structure. In a cycle, residues stay on top and block the face, and a solid that their chemical potentials favour is only noted. The precursor was also run by itself, on the steps that all its cycles on this face share, and once more with its metal's carbides, nitrides, oxides and phosphides free to grow and one atomic layer of the film within reach. Any carbon of its own can also become graphite, with no barrier, in a third such run, and in no other. In those three its own O, and its N except on a nitride, are crowded as its other fragments are. No other solid has a surface of its own, so the model can miss the growth of an oxide that ends a real window. The cycles ended sooner only where they repeated exactly, or were very slow to integrate. Any others are marked as still changing if their deposit varied by over 5% plus 0.005 atoms a nm² in the last 30, unless they swing. A swing's mean can depend on the time steps. The metal and each calculated compound of the film's two elements can grow, with no barrier to nucleation or to mixing, though a bare metal atom reaches a compound only through its pure solid, and one atomic layer of the earlier film can react in each cycle, or in the whole of a reactant's run by itself. Many windows rest on that depth. Bare foreign adatoms that are under 1e-20 a site name no solid, unless the face also holds islands of them, or bare carbon chains.", "crowding": "A fragment's binding weakens as in DFT's layers of it, or of one with the same two or more atoms other than H, and steeply beyond the densest, which a small cell can make too sharp for a large ligand. Any other, and NH3, is raised by the layer's spreading pressure times its van der Waals footprint, and if it's volatile by at most its binding. Any attraction in DFT's layers is left out, unless single atoms gather into islands. A gas with a calculated vapour pressure counts as volatile above 1e-4 Pa, a sharp switch that can itself start or stop the growth. Only this cycle's own layers lend their curves, so another cycle on this face may crowd the same fragment differently. A molecule that may lie on top of the layer takes almost no room, so one that evaporates slowly can pile up past a layer. A metal complex's saddle is raised as its reactants are, and any other by the mean of its two sides. There are no hydrogen bonds between unlike species, so NH3 and H2O are hindered too much. In 5678 of our rev-vdW-DF2 calculations of a fragment or a saddle in a layer of another, made after this rule was chosen, the mean rise was 0.52 eV, and 0.80 eV by this rule, whose mean error was 0.50 eV (77% of the rises' mean size). 40% of those layers were of O, CO, Cl or F, and 75% on pure metals. A full layer can jam, since a step's products need their whole size in it, which can give a false lack of growth. Growth can be very sensitive to those sizes: making one residue 7% smaller cut one cycle's a hundredfold, and giving fragments that differ only in H their own sizes, in place of one, moved some onsets by over 200 K, in several functionals alike. The model also assumes that H crowds only H, that bare metal atoms crowd only each other, that a co-reactant's own O, N, halogen, Si, B, Al or Zn species crowd only each other (but for O beside a halide or oxide precursor), and that all the rest crowd each other. In DFT's layers those groups do crowd each other. The assumption stands in for a real layer's defects and for reactions on top of it, so the groups' amounts can add up to more than a real face holds. One further run has a single group."}, "checks_against_measurements": ["This model missed our pass mark against published processes (70% of each outcome right, and temperatures within 50 K, better than guessing their median and 75% in order). So did an earlier version, whose cases guided its changes. It ran at its own doses, on flat faces, and is fitted to no case, but wasn't built blind to any. Growth counted, self-limited or not, at any temperature that the paper tried, unless one foreign solid stayed favoured. The figures are rev-vdW-DF2's. Its new cases are too few for a pass. Of 6 processes that grew the metal, it grew it in 3, but all of those are just old cases with one more dose. In 6 that grew an oxide or a nitride, it grew no metal, but nothing else either. For 7 precursors, its temperatures of decomposition were a mean 219 K from the published ones (42% of the absolute temperature; +162 K with its sign), or 120 K (23%; +40 K) if their carbon can become graphite, against 85 K for guessing their median. Many of the published ones are only upper bounds, and one is disputed. On the old cases, which are no test of the changes, it grew the metal in 19 of the 24 that did (RPBE in 4, and rev-vdW-DF2 in 2 if every adsorbate crowds every other), and wrongly in 3 of the 11 that didn't. It was off by 78 K (16%; +58 K) in 18 lowest reported temperatures of growth, against 47 K for guessing, and by 267 K (50%; +255 K) in 8 of decomposition, or 126 K (24%; +37 K) with graphite, against 86 K. Temperatures outside 50 to 650 °C count as those ends, and without graphite 9 of the 15 precursors didn't decompose below 650 °C. Most of the processes that grew the metal burn the ligands of Ru, Rh or Ir, and none confirms the model's growth from a chloride, or of a silicide or an aluminide.", "Against the tabulated enthalpies of 26 whole reactions of 12 precursors (halides, carbonyls and RuO₄), for each molecule of precursor, the mean absolute error was 1.57 eV (47% of the mean size) in rev-vdW-DF2, 1.59 (47%) in r²SCAN+rVV10, 1.94 (57%) in optB88-vdW and 1.76 (52%) in RPBE. Every one was too far uphill in every method, so the methods' spread doesn't show this error. VASP repeated three of them in all but RPBE, and was a further 0.05 to 0.36 eV uphill (2% to 13% of the error). In rev-vdW-DF2, 93 differences between them of over 0.3 eV (5.1 on average) were 15% off, and 95% had the right sign. So rev-vdW-DF2 missed our pass mark (0.5 eV and 15%). For 3 that burn two precursors' ligands, the mean absolute error was 5.53 eV (8.9% of the mean size) in rev-vdW-DF2, 4.46 (7.1%) in r²SCAN+rVV10, 5.67 (9.1%) in optB88-vdW and 4.88 (7.8%) in RPBE. So rev-vdW-DF2 missed our pass mark (the same).", "Against 15 barriers of small molecules on Ru, Rh, Ir and NiAl, derived from measurements (three are those of functionals that match molecular beams, one of them RPBE), the mean absolute error was 0.41 eV (46% of the mean size) in rev-vdW-DF2, 0.50 (55%) in r²SCAN+rVV10, 0.35 (39%) in optB88-vdW and 0.16 (18%) in RPBE. On average rev-vdW-DF2 put the 7 from the gas 0.56 eV (77%) too low, the 5 splittings on the surface 0.29 eV (31%) too low and the 3 recombinations 0.28 eV (22%) too high. In rev-vdW-DF2, 29 differences between them of over 0.2 eV (0.87 on average) were 58% off, and 86% had the right sign. So rev-vdW-DF2 missed our pass mark (0.2 eV and 25%, with differences under 50% off and 85% right in sign). RPBE met it. Trends between faces are barely tested. No measured case had a halogen, a precursor or a large ligand, or was on Mo or a silicide.", "Against 9 binding energies of H, O and small molecules on Ru, Rh and Ir, derived from measurements, the mean absolute error was 0.33 eV (29% of the mean size) in rev-vdW-DF2, 0.49 (43%) in r²SCAN+rVV10, 0.33 (29%) in optB88-vdW and 0.29 (25%) in RPBE. In rev-vdW-DF2, all of them were too strong. RPBE's error is mostly that of NH₃ and two alkanes, which it binds too weakly or not at all. In rev-vdW-DF2, 7 differences between them of over 0.2 eV (0.61 on average) were 25% off, and 100% had the right sign. So rev-vdW-DF2 missed our pass mark (0.2 eV and 25%, with differences under 50% off and 85% right in sign). Trends between faces are barely tested. No measured case had a halogen, a precursor or a large ligand, or was on Mo or a compound."], "this_network": {"fragments": 35, "steps": {"with a saddle": 47, "with no saddle on their lowest proposed path": 2, "with an estimated top": 3, "dropped, since a fragment of theirs falls apart by itself": 1, "left out for want of a value": 1}, "layers": 10, "left_out": ["AlI* + H* → Al* + HI*"]}, "how_steps_are_given": "Each functional's list is the reaction energy and the barrier (electronic, in eV), and log10 of the rate constant per second at 200, 300 and 400 °C. All are for the bare face, and count from reactants that lie apart, so crowding changes them. A rate is the constant times each reactant's coverage, and a landing's is for one site at its dose's pressure. The bonds and the prefactor are rev-vdW-DF2's, and the prefactor goes with the electronic barrier at 300 °C. The lists of fastest steps rank only scissions, chosen transfers and desorption, and not additions or most other reverse steps, which may be faster.", "cycle": {"simulation": "rev-vdW-DF2's at 125 °C", "outcome": "unlimited growth, off the film's composition, with solid C favoured", "its last cycle's balance for each Cu atom, to two figures, without traces but with side reactions, which an endless supply of gas can make huge": "Al(CH3)3(g) + 0.33 [CuI]3(g) → Cu(s) + Al(CH3)2I(g) + 0.98 CH3(g)", "route": "One closed route along that cycle's net flows, for one unit of Cu. Others run beside it, so its net reaction needn't be the balance.", "net": {"reaction": "Al(CH3)3(g) + 1/3 [CuI]3(g) → Cu(s) + Al(CH3)2I(g) + CH3(g)", "electronic energy, and free energy at 200, 300 and 400 °C with each gas at 1 bar, in eV": {"rev-vdW-DF2": [0.82, 0.35, 0.26, 0.18], "r²SCAN+rVV10": [0.52, 0.04, -0.05, -0.13], "optB88-vdW": [0.82, 0.35, 0.26, 0.18], "RPBE": [0.97, 0.5, 0.41, 0.33]}, "agreement": "The functionals disagree on the sign at 300 °C, where they differ by up to 0.46 eV, or 188% of its mean size.", "by_other_methods": {"about": "Enthalpy at 298 K, partly from measurement. The gases and the solid's free atoms are in each method, in Gaussians, with rev-vdW-DF2's vibrations. The atoms condense by their elements' measured enthalpies of sublimation (CRC Handbook, 2000), and a compound forms from its elements in rev-vdW-DF2. It has no spin–orbit coupling, whose lowering of a heavy atom would put deposition further downhill. No rate or simulation uses it. Against the tabulated enthalpies of 12 reductions of gaseous halides and oxides by H₂, the mean absolute error was 0.46 eV (20% of the mean size) in ωB97M-V, 0.55 (23%) in ωB97M(2) and 0.35 (15%) in CCSD(T). So ωB97M-V missed our pass mark (0.5 eV and 15%). On the 26 reactions by which the slabs' methods were checked, the mean absolute error was 0.72 eV (21% of the mean size) in ωB97M-V, 0.85 (25%) in ωB97M(2) and 0.32 (9.4%) in CCSD(T). On the 3 that burn ligands, the mean absolute error was 1.68 eV (2.7% of the mean size) in ωB97M-V, 1.68 (2.7%) in ωB97M(2) and 0.32 (2.1%) in CCSD(T) (on the 1 that gave a value). No scored case had Rh or Ir.", "enthalpy_at_25_°C_eV": {"CCSD(T)": 1.08, "ωB97M-V": 0.96, "ωB97M(2)": 1.17}}}, "doses": [{"dose": "[CuI]3", "sum": "1/3 [CuI]3(g) + CH3* → Cu(s) + CH3(g) + I*", "steps": [{"step": "[CuI]3(g) → 3 CuI*", "times": "1/3", "rev-vdW-DF2": [-4.29, 0.0, 3.5, 3.5, 3.5], "r²SCAN+rVV10": [-4.46, 0.0, 3.5, 3.5, 3.4], "optB88-vdW": [-4.29, 0.0, 3.5, 3.5, 3.4], "RPBE": [-3.03, 0.0, 3.5, 3.5, 3.5]}, {"step": "CuI* → Cu* + I*", "rev-vdW-DF2": [0.22, 0.31, 8.7, 9.3, 9.7], "r²SCAN+rVV10": [0.01, 0.12, 10.7, 11.0, 11.1], "optB88-vdW": [0.21, 0.28, 9.0, 9.5, 9.9], "RPBE": [0.34, 0.42, 7.5, 8.3, 8.9], "bonds_at_the_saddle": "Cu–I 3.01 Å", "log10_prefactor": 12.0}, {"step": "CH3* → CH3(g)", "rev-vdW-DF2": [2.27, 2.27, -7.6, -3.6, -0.8], "r²SCAN+rVV10": [2.11, 2.11, -5.8, -2.1, 0.4], "optB88-vdW": [2.3, 2.3, -7.8, -3.8, -1.0], "RPBE": [1.95, 1.95, -4.1, -0.8, 1.6], "log10_prefactor": 16.4}, {"step": "Cu* → Cu(s)", "reaction_energy_eV": {"rev-vdW-DF2": -0.4, "r²SCAN+rVV10": -0.4, "optB88-vdW": -0.36, "RPBE": -0.32}}]}, {"dose": "Al(CH3)3", "sum": "Al(CH3)3(g) + I* → Al(CH3)2I(g) + CH3*", "steps": [{"step": "Al(CH3)3(g) → Al(CH3)3*", "rev-vdW-DF2": [-0.98, 0.0, 5.0, 4.9, 4.9], "r²SCAN+rVV10": [-1.14, 0.0, 5.0, 4.9, 4.9], "optB88-vdW": [-1.03, 0.0, 5.0, 4.9, 4.9], "RPBE": [-0.21, 0.0, 2.3, 2.1, 2.0]}, {"step": "Al(CH3)3* + I* → Al(CH3)3I*", "note": "Its lowest proposed path had no saddle. Any further barrier is the height of a pose on that path over the lowest one.", "rev-vdW-DF2": [0.23, 0.23, 10.1, 10.3, 10.4], "r²SCAN+rVV10": [0.41, 0.41, 8.2, 9.1, 9.7], "optB88-vdW": [0.16, 0.16, 10.4, 10.5, 10.6], "RPBE": [0.06, 0.21, 8.9, 9.3, 9.6], "log10_prefactor": 12.3}, {"step": "Al(CH3)3I* → Al(CH3)2I* + CH3*", "rev-vdW-DF2": [-0.51, 0.36, 9.2, 9.8, 10.3], "r²SCAN+rVV10": [-0.52, 0.45, 8.3, 9.1, 9.7], "optB88-vdW": [-0.5, 0.34, 9.4, 10.0, 10.5], "RPBE": [-0.43, 0.39, 8.9, 9.6, 10.1], "bonds_at_the_saddle": "Al–C 3.51 Å", "log10_prefactor": 13.0}, {"step": "Al(CH3)2I* → Al(CH3)2I(g)", "rev-vdW-DF2": [1.43, 1.43, 2.9, 5.3, 7.1], "r²SCAN+rVV10": [1.52, 1.52, 1.9, 4.5, 6.4], "optB88-vdW": [1.48, 1.48, 2.3, 4.9, 6.6], "RPBE": [0.6, 0.6, 11.7, 12.7, 13.1], "log10_prefactor": 17.9}]}]}, "competing_reactions": {"fastest_steps_of_each_reactant_and_ligand": {"CuI*": [{"step": "CuI* → Cu* + I*", "values": "as above"}, {"step": "CuI* + Al* → AlI* + Cu*", "note": "Its top is the highest of several saddles.", "rev-vdW-DF2": [0.44, 0.44, 8.2, 9.1, 9.7], "r²SCAN+rVV10": [0.37, 0.37, 9.0, 9.7, 10.1], "optB88-vdW": [0.41, 0.41, 8.5, 9.4, 10.0], "RPBE": [0.55, 0.55, 7.1, 8.2, 8.9], "bonds_at_the_saddle": "Cu–I 2.50 Å, I–Al 3.18 Å", "log10_prefactor": 13.0}, {"step": "Al(CH3)2* + CuI* → Al(CH3)2I* + Cu*", "rev-vdW-DF2": [0.0, 5.5, 6.6, 7.4], "r²SCAN+rVV10": [-0.04, 0.77, 4.0, 5.4, 6.4], "optB88-vdW": [-0.12, 0.61, 5.6, 6.8, 7.6], "RPBE": [0.06, 0.75, 4.1, 5.5, 6.5], "bonds_at_the_saddle": "Cu–I 4.21 Å, Al–I 2.64 Å", "log10_prefactor": 12.2}, {"step": "CuI* → CuI(g)", "rev-vdW-DF2": [3.19, 3.19, -17.3, -11.5, -7.5], "r²SCAN+rVV10": [3.51, 3.51, -20.7, -14.3, -9.9], "optB88-vdW": [3.18, 3.18, -17.2, -11.5, -7.5], "RPBE": [2.55, 2.55, -10.5, -5.9, -2.7], "log10_prefactor": 16.5}], "Al(CH3)3*": [{"step": "Al(CH3)3* → Al(CH3)2* + CH3*", "rev-vdW-DF2": [-0.06, 0.16, 9.7, 10.0, 10.2], "r²SCAN+rVV10": [-0.05, 0.1, 10.4, 10.6, 10.7], "optB88-vdW": [-0.02, 0.23, 9.0, 9.4, 9.7], "RPBE": [-0.09, 0.29, 8.4, 8.9, 9.3], "bonds_at_the_saddle": "Al–C 2.66 Å", "log10_prefactor": 11.5}, {"step": "Al(CH3)3* → Al(CH3)3(g)", "rev-vdW-DF2": [0.98, 0.98, 7.4, 9.1, 10.2], "r²SCAN+rVV10": [1.14, 1.14, 5.8, 7.7, 9.1], "optB88-vdW": [1.03, 1.03, 6.9, 8.7, 9.9], "RPBE": [0.21, 0.21, 13.0, 13.1, 13.1], "log10_prefactor": 17.7}, {"step": "Al(CH3)3* + CuI* → Al(CH3)3I* + Cu*", "note": "Its top isn't a converged saddle, but is held where a learned potential's was. In DFT further bonds parted beyond its top.", "rev-vdW-DF2": [0.44, 4.0, 5.3, 6.2], "r²SCAN+rVV10": [0.43, 0.84, 2.5, 4.0, 5.1], "optB88-vdW": [0.37, 0.65, 4.4, 5.7, 6.5], "RPBE": [0.4, 0.88, 2.0, 3.7, 4.8], "log10_prefactor": 11.4}], "CH3*": [{"step": "CH3* → CH2* + H*", "rev-vdW-DF2": [-0.02, 1.47, -2.2, 0.3, 2.0], "r²SCAN+rVV10": [-0.15, 1.42, -1.6, 0.7, 2.4], "optB88-vdW": [-0.06, 1.52, -2.7, -0.1, 1.7], "RPBE": [0.11, 1.64, -4.0, -1.2, 0.8], "bonds_at_the_saddle": "C–H 1.74 Å", "log10_prefactor": 13.2}, {"step": "CH3* → CH3(g)", "values": "as above"}]}, "the_precursor_alone": {"about": "One dose and purge of the precursor on the clean face at 400 °C, in rev-vdW-DF2's simulation.", "gases_given_off_less_taken_up_per_nm2": {"I2(g)": 3800, "[CuI]3(g)": -2600, "AlI3(g)": 10, "I(g)": 2.8, "[CuI]2(g)": -0.62, "[CuI]4(g)": -0.51, "CuI(g)": -0.5}, "left_on_each_nm2": {"Cu*": 7.0, "I*": 6.0}, "doubt": "For its gases to leave at 400 °C, the model's crowding has to weaken their binding: I2's by at least 1.2 eV. On a real face they may stay, or react in another way.", "one_of_its_routes": "[CuI]3(g) → 3 Cu(s) + 3/2 I2(g)", "steps": [{"step": "[CuI]3(g) → 3 CuI*", "values": "as above"}, {"step": "CuI* → Cu* + I*", "times": "3", "values": "as above"}, {"step": "2 I* → I2(g)", "times": "3/2", "note": "No minimum was found for I2*, whose pieces stand for it.", "rev-vdW-DF2": [3.45, 3.45, -20.8, -14.6, -10.2], "r²SCAN+rVV10": [3.87, 3.87, -25.3, -18.3, -13.3], "optB88-vdW": [3.46, 3.46, -20.9, -14.6, -10.3], "RPBE": [2.77, 2.77, -13.6, -8.6, -5.1], "log10_prefactor": 15.8}, {"step": "Cu* → Cu(s)", "times": "3", "values": "as above"}]}, "by_thermodynamics": {"about": "Each reactant's most favourable overall reaction by itself or with the film, whatever its rate, among the calculated solids and this network's gases, by rev-vdW-DF2's free energy at 300 °C.", "[CuI]3": {"reaction": "4 CuAl2(s) + [CuI]3(g) → AlI3(s) + 7 CuAl(s)", "electronic energy, and free energy at 200, 300 and 400 °C with each gas at 1 bar, in eV": {"rev-vdW-DF2": [-4.59, -3.45, -3.22, -3.0], "r²SCAN+rVV10": [-5.38, -4.24, -4.02, -3.8], "optB88-vdW": [-4.88, -3.74, -3.52, -3.29], "RPBE": [-2.66, -1.52, -1.29, -1.07]}, "agreement": "The functionals agree on the sign at 300 °C, where they differ by up to 2.73 eV, or 91% of its mean size."}, "Al(CH3)3": {"reaction": "3 CuAl2(s) + Al(CH3)3(g) → Al4C3(s) + 3 CuAl(s) + 9/2 H2(g)", "electronic energy, and free energy at 200, 300 and 400 °C with each gas at 1 bar, in eV": {"rev-vdW-DF2": [-0.13, -2.18, -2.44, -2.7], "r²SCAN+rVV10": [-0.29, -2.34, -2.6, -2.87], "optB88-vdW": [-0.52, -2.57, -2.83, -3.1], "RPBE": [1.31, -0.74, -1.0, -1.27]}, "agreement": "The functionals agree on the sign at 300 °C, where they differ by up to 1.83 eV, or 83% of its mean size."}}, "decomposition_in_the_gas": {"method": "Single points in Gaussian bases in our DFT code, on PBE0-D3(BJ) structures, for the single steps that a search with the learned potential OrbMol-v2 found likeliest. Saddles have transition-state theory's rates, and bonds that break without one a ceiling, from rejoining at every collision. The rates are for 10 Pa of the vapour in 100 Pa of N2, and are forward ones alone, so less is lost where the products rejoin. Surfaces, chains and routes of several steps aren't counted, and can be far faster. Against 5 measured rates of silanes' and aluminium alkyls' eliminations at high pressure, the rates were off by a mean factor of 18.1 in ωB97M-V, 19.8 in PBE0-D3(BJ) and 86.0 in r²SCAN-D4. As free-energy barriers, in ωB97M-V, 8 differences between them of over 0.2 eV (0.68 on average) were 29% off, and 100% had the right sign. So ωB97M-V missed our pass mark (tenfold, with differences under 50% off and 85% right in sign). No transition metal's rate was checked, nor the slowing at low pressure. These rates aren't in the simulation.", "[CuI]3": {"fastest_at_400_°C": "CuI → Cu + I", "doubts": ["These are the rates of the route through single CuI alone, and neither the vapour's rate nor a ceiling on it: at 300 °C it's mostly oligomers, which may decompose far faster by themselves."], "log10 of the calculated channels' forward rate per second at 200, 300 and 400 °C": {"ωB97M-V": [-33.1, -24.8, -18.9], "PBE0-D3(BJ)": [-33.4, -25.0, -19.1], "r²SCAN-D4": [-36.4, -27.5, -21.3], "ωB97M(2)": [-36.5, -27.6, -21.3]}, "notes_on_the_results": {"doubts": ["The splitting of Cu2I2 or Cu3I3 or Cu4I4 isn't counted as decomposition. In ωB97M-V, under 0.1% of the formula units in 10 Pa are single CuI at 100 °C, and under 0.1% at 400 °C. The total lacks their reactions with each other, and the oligomers' own channels."]}}, "Al(CH3)3": {"fastest_at_400_°C": "Al(CH3)3 → Al(CH3)2 + CH3", "log10 of a ceiling on the calculated channels' forward rate per second at 200, 300 and 400 °C": {"ωB97M-V": [-21.6, -14.8, -9.9], "PBE0-D3(BJ)": [-18.9, -12.6, -8.1], "r²SCAN-D4": [-17.6, -11.4, -7.1], "ωB97M(2)": [-21.1, -14.3, -9.6], "CCSD(T)": [-20.3, -13.7, -9.0]}}}}, "simulated_growth": {"about": "Simulated every 25 °C. Growth is the metal's atoms a nm² in the last cycle, and counts from 0.15. It's unlimited, as in chemical vapour deposition, if it's over 30 or if a dose of the precursor by itself still deposits over a quarter as much after 200 to 1,900 s of it, on the shared steps, which lack any traps or routes that this cycle's add. That deposit may then still be changing, by tenfold or more. What one reactant deposits otherwise is named at about that share, and etching is a net loss of the metal. Such rates assume an endless supply of gas. Self-limited growth needn't be saturated, since the cycle may clear the residues that stop a reactant by itself. A window is where growth is self-limited, the metal's share of the deposit is within 9 at.% of the film's, the precursor doesn't go on depositing with its residues, and no foreign solid is named. One is named only if it's favoured at the end of every dose (in unlimited growth, of the precursor's), among the elements and the incomplete set of compounds, nearly all binary, that were calculated. The face also has to hold over one atom a nm² of each of its foreign elements, even if only in whole ligands, so a solid may be favoured within a window too. Of several, the one that gains most for each of its atoms is named, though another may be more stable. All four functionals put every checked deposition from a halide, a carbonyl or RuO4 too far uphill, by about half of its enthalpy's mean size, so a lack of growth, or etching, may be false even where they agree.", "doubt": "For this halide the functionals may err downhill. rev-vdW-DF2's enthalpy of 1/4 [CuI]4(g) → Cu(s) + 1/2 I2(g) at 25 °C is 0.16 eV, 62% under ωB97M-V's 0.42 (which uses the metal's measured sublimation), and optB88-vdW's is near it. So their growth, above all by the precursor alone, may be false or begin too cold. Any metal from the precursor by itself grows at this compound face's rates, though it would soon cover the face, so such growth may be false. In rev-vdW-DF2 CuI's dose is over 10,000 times its vapour pressure at 50 to 175 °C, so it would probably just condense there. The model doesn't let it, so any growth there may be false. Growth counts as self-limited at 225 to 300 °C in r²SCAN+rVV10, though it's unlimited at a lower temperature. Only thresholds tell the two apart, so it may still rise in step with the dose. Near or below the simulated amounts of Cu*, CH3* and CH*, DFT's layers rebuild the face or react, so their saturation is unsure, and a real face may go on reacting.", "rev-vdW-DF2": {"outcomes": {"50 °C": "no growth of CuAl2", "75 to 100 °C": "no growth of CuAl2, with solid C favoured", "125 to 150 °C": "unlimited growth, off the film's composition, with solid C favoured", "175 °C": "no growth of CuAl2, with solid C favoured", "200 to 325 °C": "unlimited growth, off the film's composition, with solid C favoured", "350 to 425 °C": "unlimited growth, off the film's composition", "450 to 650 °C": "unlimited growth, off the film's composition, with solid C favoured"}, "°C": [100, 150, 200, 250, 300, 350, 400], "Cu in a cycle": [0.1, 1.3, 0.24, 5.0, 110, 1700, 6800], "Al in a cycle": [0, 0, 0, 0.089, 4.0, 43, 310], "Cu from the precursor alone": [0.047, 1.1, 14, 100, 550, 2300, 7600], "atoms from Al(CH3)3 alone, in one dose after a long exposure of the clean face": [0, 0, 0, 0, 0.11, 1.3, 11], "still_changing_in_the_last_cycle": "50 and 150 to 175 °C", "earlier_cycles_that_did_grow_where_the_last_doesn't,_if_ten_or_more": {"175 °C": 89}, "at_100_°C_where_the_cycles_give_no_growth": {"left_on_each_nm2": {"CH3*": 8.1, "Cu*": 5.3, "CH2*": 0.16}, "most_limiting_step": "CH3* → CH3(g), in the dose and purge of [CuI]3. Its barrier on the bare face is 2.27 eV. Made ten times faster both ways, it raises the growth a few cycles later from 0.1 to 0.5, the most of 3 tried that pile up no residue. Over the last 20 of 200 more cycles the mean growth is 0.49 with that haste, and 0.098 without."}}, "r²SCAN+rVV10": {"outcomes": {"50 °C": "no growth of CuAl2", "75 to 125 °C": "self-limited growth, off the film's composition", "150 to 175 °C": "self-limited growth, off the film's composition, with solid C favoured", "200 °C": "unlimited growth, off the film's composition, with solid C favoured", "225 °C": "self-limited growth, off the film's composition, with solid C favoured", "250 to 300 °C": "self-limited growth, off the film's composition, with solid C favoured; a dose converts or removes nearly all of the main solid within reach, so the amounts may depend on that assumed depth", "325 to 350 °C": "unlimited growth, off the film's composition, with solid C favoured; a dose converts or removes nearly all of the main solid within reach, so the amounts may depend on that assumed depth", "375 °C": "unlimited growth, off the film's composition, with solid C favoured; a dose converts or removes nearly all of the main solid within reach, so the amounts may depend on that assumed depth; the co-reactant by itself, from the clean face, goes on depositing its own metal", "400 °C": "unlimited growth, off the film's composition; a dose converts or removes nearly all of the main solid within reach, so the amounts may depend on that assumed depth; the co-reactant by itself, from the clean face, goes on depositing its own metal", "425 °C": "unlimited growth; a dose converts or removes nearly all of the main solid within reach, so the amounts may depend on that assumed depth; the co-reactant by itself, from the clean face, goes on depositing its own metal", "450 to 475 °C": "unlimited growth; the co-reactant by itself, from the clean face, goes on depositing its own metal", "500 °C": "unlimited growth, with solid C favoured; the co-reactant by itself, from the clean face, goes on depositing its own metal", "525 to 650 °C": "unlimited growth, off the film's composition, with solid C favoured; the co-reactant by itself, from the clean face, goes on depositing its own metal"}, "°C": [100, 150, 200, 250, 300, 350, 400], "Cu in a cycle": [4.0, 0.61, 0.17, 7.6, 17, 36, 140], "Al in a cycle": [0.075, 0, 0.077, 3.4, 9.2, 37, 180], "Cu from the precursor alone": [0, 0, 0.066, 0.58, 4.1, 24, 110], "atoms from Al(CH3)3 alone, in one dose after a long exposure of the clean face": [0, 0.0055, 0, 0.042, 0.79, 9.0, 72], "still_changing_in_the_last_cycle": "125 to 200 °C", "earlier_cycles_that_did_grow_where_the_last_doesn't,_if_ten_or_more": {"50 °C": 30}, "at_50_°C_where_the_cycles_give_no_growth": {"left_on_each_nm2": {"CH3*": 8.2, "Cu*": 0.74, "Al(CH3)3I*": 0.39}, "most_limiting_step": "CH3* → CH3(g), in the dose and purge of [CuI]3. Its barrier on the bare face is 2.11 eV. Made ten times faster both ways, it raises the growth a few cycles later from 0.071 to 0.39, the most of 4 tried that pile up no residue. Over the last 20 of 200 more cycles the mean growth is 0.4 with that haste, and 0.07 without."}}, "optB88-vdW": {"outcomes": {"50 to 75 °C": "no growth of CuAl2", "100 °C": "no growth of CuAl2, with solid C favoured", "125 to 375 °C": "unlimited growth, off the film's composition, with solid C favoured", "400 °C": "unlimited growth, off the film's composition", "425 to 650 °C": "unlimited growth, off the film's composition, with solid C favoured"}, "°C": [100, 150, 200, 250, 300, 350, 400], "Cu in a cycle": [0.057, 1.7, 0.54, 10, 120, 1300, 6400], "Al in a cycle": [0, 0, 0, 0.084, 2.4, 27, 200], "Cu from the precursor alone": [0.048, 1.1, 14, 110, 560, 2300, 7700], "atoms from Al(CH3)3 alone, in one dose after a long exposure of the clean face": [0, 0, 0, 0, 0.048, 0.65, 6.0], "still_changing_in_the_last_cycle": "150 to 200 °C", "at_100_°C_where_the_cycles_give_no_growth": {"left_on_each_nm2": {"Cu*": 8.7, "CH3*": 8.2}, "most_limiting_step": "CH3* → CH3(g), in the dose and purge of [CuI]3. Its barrier on the bare face is 2.30 eV. Made ten times faster both ways, it raises the growth a few cycles later from 0.057 to 0.29, the most of 3 tried that pile up no residue. Over the last 20 of 200 more cycles the mean growth is 0.29 with that haste, and 0.056 without."}}, "RPBE": {"outcomes": {"50 to 75 °C": "no growth of CuAl2", "100 to 200 °C": "self-limited growth, off the film's composition", "225 to 275 °C": "self-limited growth, off the film's composition, with solid C favoured", "300 to 525 °C": "unlimited growth, off the film's composition, with solid C favoured", "550 to 650 °C": "unlimited growth, off the film's composition"}, "°C": [100, 150, 200, 250, 300, 350, 400], "Cu in a cycle": [0.51, 1.5, 2.1, 2.8, 4.6, 9.0, 20], "Al in a cycle": [0, 0, 0, 0.15, 0.32, 0.68, 1.3], "Cu from the precursor alone": [0, 0.0066, 0.061, 0.38, 1.6, 5.8, 17], "atoms from Al(CH3)3 alone, in one dose after a long exposure of the clean face": [0, 0, 0, 0, 0.26, 1.6, 2.2], "still_changing_in_the_last_cycle": "225 °C", "at_75_°C_where_the_cycles_give_no_growth": {"left_on_each_nm2": {"Cu*": 11, "CH3*": 6.2}, "most_limiting_step": "CH3* → CH3(g), in the dose and purge of [CuI]3. Its barrier on the bare face is 1.95 eV. Made ten times faster both ways, it raises the growth a few cycles later from 0.1 to 0.5, the most of 4 tried that pile up no residue. Over the last 20 of 200 more cycles the mean growth is 0.5 with that haste, and 0.1 without."}}, "rev-vdW-DF2, if every adsorbate crowds every other": {"50 to 100 °C": "no growth of CuAl2", "125 to 200 °C": "unlimited growth, off the film's composition", "225 to 350 °C": "unlimited growth, off the film's composition, with solid C favoured", "375 to 425 °C": "unlimited growth, off the film's composition", "450 to 650 °C": "unlimited growth, off the film's composition, with solid C favoured"}, "rev-vdW-DF2, if a metal atom can join or leave the film with one halogen, as at a kink": {"50 °C": "no growth of CuAl2", "75 to 100 °C": "no growth of CuAl2, with solid C favoured", "125 to 150 °C": "unlimited growth, off the film's composition, with solid C favoured", "175 °C": "no growth of CuAl2, with solid C favoured", "200 to 325 °C": "unlimited growth, off the film's composition, with solid C favoured", "350 to 425 °C": "unlimited growth, off the film's composition", "450 to 650 °C": "unlimited growth, off the film's composition, with solid C favoured"}}, "one_simulated_cycle": {"about": "Cycle 100 of rev-vdW-DF2's simulation at 125 °C, on each nm². Only the largest amounts are given.", "doses": [{"dose": "[CuI]3", "gases_given_off_less_taken_up": {"CH3(g)": 0.54, "[CuI]3(g)": -0.18, "CH4(g)": 0.0054}, "left_after_its_purge": {"CH3*": 6.2, "Cu*": 5.5, "CH2*": 1.4, "I*": 0.55}, "change_in_solids": {"Cu(s)": 0.55}}, {"dose": "Al(CH3)3", "gases_given_off_less_taken_up": {"Al(CH3)2I(g)": 0.55, "Al(CH3)3(g)": -0.55}, "left_after_its_purge": {"CH3*": 6.7, "Cu*": 5.5, "CH2*": 1.5}, "change_in_solids": {}}]}, "simulated_window_up_to_400_°C": {"rev-vdW-DF2": "none", "r²SCAN+rVV10": "none", "optB88-vdW": "none", "RPBE": "none", "agreement": "No functional has one.", "rev-vdW-DF2, if every adsorbate crowds every other": "none", "rev-vdW-DF2, if the steps whose tops weren't found have no barrier": "none", "rev-vdW-DF2, if a metal atom can join or leave the film with one halogen, as at a kink": "none", "self-limited growth, without the window's other conditions": {"rev-vdW-DF2": "none", "r²SCAN+rVV10": "75 to 175 and 225 to 300 °C", "optB88-vdW": "none", "RPBE": "100 to 275 °C"}}}